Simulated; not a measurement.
{"formula": "Li2Cu2HfTe4", "space_group": "C2/m", "property": "electric field gradients and quadrupole couplings", "method": {"name": "r²SCAN+rVV10", "program": "dft", "known_error": "In our tests on 74 crystals, 83 quadrupole couplings of various elements lay typically 10% from the measured ones, and within 25% four times in five, though small ones can be far off."}, "notes": ["The gradients are for atoms at rest. Vzz is the tensor's principal value of largest size. A coupling is the size of eQVzz/h, for the isotope's tabulated quadrupole moment Q (Stone, IAEA, INDC(NDS)-0833, 2021). A site's number counts its element's sites in the structure's order.", "Spin–orbit coupling is left out, which can move the gradients at and beside Hf and Te. In our tests it moved some heavy elements' by next to nothing, and Bi's in Bi₂Se₃ by over half.", "The remaining notes are on the crystal's structure and ground state.", "r²SCAN+rVV10 puts Cu's and Ag's filled d levels too high, so such a compound's gap is typically 0.6 to 1.1 eV too narrow, and can close."], "caution": "Some of these results are doubtful; see the notes after them.", "structure": {"cell": {"a": 15.016, "b": 4.011, "c": 7.996, "beta": 118.57}, "sites": [["Li", "4i", 0.1299, 0, 0.691], ["Cu", "4i", 0.3135, 0, 0.013], ["Hf", "2a", 0, 0, 0], ["Te", "4i", 0.2195, 0, 0.2243], ["Te", "4i", 0.4943, 0, 0.7348]], "relaxed_in": "r²SCAN+rVV10", "starting_structure": "a calculated one from the Alexandria database"}, "values": {"sites": {"Li": {"Vzz_1e21_V_per_m2": 0.08, "asymmetry": 0.19, "isotope": "7Li", "quadrupole_coupling_size_MHz": 0.074, "highest_NQR_line_MHz": 0.037}, "Cu": {"Vzz_1e21_V_per_m2": 0.74, "asymmetry": 0.92, "Vzz_axis": "at 23° to its shortest bond (to Te)", "isotope": "63Cu", "quadrupole_coupling_size_MHz": 3.94, "highest_NQR_line_MHz": 2.23}, "Hf": {"Vzz_1e21_V_per_m2": -8.68, "asymmetry": 0.12, "isotope": "177Hf", "quadrupole_coupling_size_MHz": 707, "highest_NQR_line_MHz": 151}, "Te1": {"Vzz_1e21_V_per_m2": 14.4, "asymmetry": 0.7}, "Te2": {"Vzz_1e21_V_per_m2": -5.15, "asymmetry": 0.78}}}, "ground_state": {"method": "r²SCAN+rVV10", "program": "dft", "energy_above_hull_meV_per_atom": 66, "magnetic_order": "none"}, "notes_on_the_results": {"notes": ["By Löwdin's projections, Cu's d orbitals hold 9.82 electrons, and dxy + dx²−y² − (dxz + dyz)/2 − dz² is +0.01, with z along the axis of Vzz. These counts move charge from anions to cations, so they compare only between sites with like neighbours, and to about 0.03 electron. A positive imbalance makes Vzz more positive, but uneven p orbitals, which aren't counted, often outweigh it.", "At Li, Hf, Te1 and Te2, a coarser mesh of k-points may change the gradient by up to a quarter, or by 0.04 × 10²¹ V/m² where it is small.", "Where the asymmetry is near 1, Vzz's sign and axis say little."]}, "run_times": {"this_property": ["r²SCAN+rVV10 single point with electric field gradients, 2 runs (9 atoms): 34 s (960 k-points) and 62 s (1,920 k-points) on 16 vCPUs (Intel Xeon).", "r²SCAN+rVV10 single point (9 atoms, 480 k-points): 17 s on 16 vCPUs (AMD EPYC).", "Together these used 30 vCPU-minutes."]}}